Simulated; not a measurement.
{"formula": "TaW3", "space_group": "Fm-3m", "property": "vacancy", "of": {"defect": "Ta vacancy", "ends_as": "W on Ta's site beside a vacancy of W", "charge": 0}, "method": {"name": "r²SCAN supercell, relaxed in a fixed cell", "program": "dft", "known_error": "In 25 pure metals the vacancy's energy was 0.3 eV from the measured one on average and up to 1.1 eV off; no alloy or metallic compound was checked, and of magnetic compounds only two oxides, whose O vacancies were 0.3 and 0.9 eV too high."}, "notes": ["It is in a supercell of 64 atoms that repeats every 11.1 Å.", "In the compound the chemical potential of Ta is at most its element's, and wherever it is lower, the vacancy costs less by as much.", "The values leave out spin–orbit coupling."], "values": {"formation_energy_with_its_atom_put_in_its_element_eV": 4.23, "the_same_with_no_atom_moved_eV": 4.92, "element_as": "bcc Ta (space group Im-3m)", "change_of_net_moment_muB": 0.0}, "structure": {"cell": {"a": 6.39}, "sites": [["Ta", "4a", 0, 0, 0], ["W", "4b", 0.5, 0.5, 0.5], ["W", "8c", 0.25, 0.25, 0.25]], "relaxed_in": "r²SCAN", "starting_structure": "an ordered model of a disordered alloy, made by putting other elements into a structure from the Materials Project or the Crystallography Open Database and relaxing it with the learned potential PET-OMat"}, "ground_state": {"method": "r²SCAN", "program": "dft", "energy_above_hull_meV_per_atom": 6, "magnetic_order": "none"}, "notes_on_the_results": {"notes": ["Relaxing moves the nearest atoms: 14 W by up to 2.71 Å inwards. One W atom moves into the empty site and leaves its own, so the defect is an antisite beside a vacancy of W. The distances that shorten by 0.4 Å or more, to under 3.6 Å, are 3 W–W from 3.19 to 2.71 Å, 3 W–W from 4.52 to 2.76 Å, 1 W–W from 5.53 to 2.79 Å and 3 W–W from 5.30 to 3.22 Å.", "The final run's finer k-points raised the vacancy's energy by 0.14 eV, which is included. A learned potential (PET-OMat) gave DFT its first guess. It also pushed the atoms around this vacancy to look for other minima, and the lowest that it reached in that way led DFT to the form that counts. Such a search can miss a still lower one. Also relaxed: the same site from its first guess, 0.43 eV higher (its largest move is W's 0.06 Å). That comparison is only on the relaxation's coarser k-points."]}, "run_times": {"this_property": ["The learned potential PET-OMat, relaxations of a supercell with a vacancy (63 atoms, 1 defect position): 31 s on 16 vCPUs (AMD EPYC).", "r²SCAN relaxation in a fixed cell, 3 runs (3×3×3 k-mesh): from 29 s (63 atoms, 5 steps) to 57 s (64 atoms, 4 steps) on 16 vCPUs (AMD EPYC), summing to 2.2 min.", "r²SCAN single point, 6 runs (63 atoms): from 15 s (3×3×3 k-mesh) to 3.1 min (6×6×6 k-mesh) on 16 vCPUs (AMD EPYC), summing to 7.5 min.", "r²SCAN single point, 2 runs (4 atoms): 4 s (432 k-points) and 6 s (3,456 k-points) on 4 vCPUs (AMD EPYC).", "Together these used 2.7 vCPU-hours.", "Its runs, timed or not, include those on the perfect crystal, but not any shared ones behind its element's energy."]}}